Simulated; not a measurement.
{"formula": "Ba3PtS2", "space_group": "Immm", "property": "band gap under pressure", "method": {"name": "r²SCAN+rVV10, from cells of slightly less and more volume with the shape and atoms relaxed, at 0 K", "program": "dft", "known_error": "In our tests of r²SCAN on nine mostly stiff crystals without moments, the gap's dE/d ln V was on average 1.0 eV from the measured one and its dE/dP 7 meV per GPa, though a soft crystal's error per GPa can be many times that."}, "notes": ["The slopes leave out spin–orbit coupling, which can change them.", "The remaining notes are on the crystal's structure and ground state.", "The gap in r²SCAN+rVV10 is typically 20 to 30% too narrow, by our tests.", "With spin–orbit coupling a gap in r²SCAN+rVV10 is usually too narrow, so it needn't be nearer the real one than the gap without."], "caution": "Some of these results are doubtful; see the notes after them.", "values": {"gap_slope_with_pressure_meV_per_GPa": -21.1, "gap_slope_with_log_volume_eV": 0.95, "least_direct_gap_slope_with_log_volume_eV": 0.95, "hydrostatic_bulk_modulus_GPa": 45.0}, "structure": {"cell": {"a": 4.498, "b": 6.372, "c": 13.556}, "sites": [["Ba", "2a", 0, 0, 0], ["Ba", "4i", 0, 0, 0.3329], ["Pt", "2d", 0.5, 0, 0.5], ["S", "4j", 0.5, 0, 0.1674]], "relaxed_in": "r²SCAN+rVV10", "starting_structure": "a calculated one from the Alexandria database"}, "ground_state": {"method": "r²SCAN+rVV10", "program": "dft", "energy_above_hull_meV_per_atom": 61, "band_gap_eV": 2.31, "band_gap_with_spin_orbit_eV": 2.06, "magnetic_order": "none"}, "notes_on_the_results": {"notes": ["With 2% less and more volume (steps of 0.02 in ln V), and the shape and atoms relaxed, the pressure changes by +0.94 and −0.86 GPa, which is a bulk modulus of 45.0 GPa. Each 1% of volume changes a by 0.33%, b by 0.34% and c by 0.32%.", "The r²SCAN+rVV10 gap changes by −22 meV when squeezed and by +16 meV when stretched, so dE/d ln V is 0.95 eV and dE/dP is −21.1 meV per GPa.", "The gap stays direct, so the least direct gap has nearly the same slope.", "A slope of under 1 eV in the volume is within the method's error, so even its sign is unsure."]}, "run_times": {"this_property": ["r²SCAN+rVV10 relaxation in a fixed cell, 6 runs (6 atoms, 192 k-points): from 7 s (2 steps) to 8 s (3 steps) on 16 vCPUs (AMD EPYC), summing to 45 s.", "r²SCAN+rVV10 single point with band energies, 3 runs (6 atoms, 48 k-points, bands at 46 k-points): 11 to 14 s each on 4 vCPUs (AMD EPYC), summing to 39 s.", "Together these used 15 vCPU-minutes."]}}